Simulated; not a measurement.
{"formula": "CaIn2Si2O8", "space_group": "P2_1/c", "property": "refractive index and optical absorption", "method": {"name": "r²SCAN by independent particles, moved to HSE06's gap, without excitons, local fields, phonons or spin–orbit coupling", "program": "dft", "known_error": "In our tests on 54 crystals with direct gaps over 1.2 eV, it missed the refractive index measured below the gap by 3% on average, while Abbe numbers were about a quarter too high, and absorption near the edge was often only half the measured."}, "notes": ["The remaining notes are on the crystal's structure and ground state.", "The gap in r²SCAN is typically 20 to 30% too narrow, by our tests."], "structure": {"cell": {"a": 5.008, "b": 8.977, "c": 9.21, "beta": 114.87}, "sites": [["Ca", "2a", 0, 0, 0], ["In", "4e", 0.0616, 0.1099, 0.66], ["Si", "4e", 0.3578, 0.6722, 0.2427], ["O", "4e", 0.1861, 0.6698, 0.7136], ["O", "4e", 0.2564, 0.5516, 0.3426], ["O", "4e", 0.2606, 0.5823, 0.0714], ["O", "4e", 0.289, 0.1983, 0.1651]], "relaxed_in": "r²SCAN", "starting_structure": "a calculated one from the Open Quantum Materials Database"}, "values": {"refractive_index_at_long_wavelengths": 1.66, "electronic_permittivity": 2.76, "refractive_index_at_589_nm": 1.68, "refractive_index_at_589_nm_by_polarisation": {"at 12° from a": 1.66, "at 12° from c": 1.68, "along b": 1.7}, "birefringence_at_long_wavelengths": 0.037, "birefringence_at_589_nm": 0.039, "abbe_number": 49, "onset_of_direct_absorption_at_1_per_μm_eV": 5.42, "onset_above_band_gap_eV": 0.79, "onset_of_direct_absorption_at_10_per_μm_eV": 5.95, "direct_absorption_at_589_nm_per_μm": 0, "efficiency_of_an_ideal_solar_cell_0.5_μm_thick_by_direct_absorption_percent": 0.0}, "ground_state": {"method": "r²SCAN", "program": "dft", "energy_above_hull_meV_per_atom": 83, "magnetic_order": "none"}, "notes_on_the_results": {"notes": ["Every transition is moved up by 1.15 eV, which makes the least direct gap 4.65 eV, as in HSE06. That is also its band gap, to within 0.02 eV.", "The transition across r²SCAN's least direct gap, at Γ, is weak: its Kane energy 2|p|²/m is 0.07 eV, as a mean over polarisations. That is summed over the 2 transitions within about 0.03 eV of the lowest. The first transition at that point whose mean Kane energy is 1 eV or more lies 0.82 eV higher.", "Direct absorption that is under 1 per μm, but can still matter in a thick piece, begins at the least direct gap of 4.65 eV.", "Some polarisation reaches 1 per μm at 5.38 eV, and at 5.51 eV all of them do, a spread of 0.13 eV. The first polarisation lies along b and the last nearly perpendicular to the ab plane, 90° apart.", "Up to 12 eV, the mean ε₂, smoothed by 0.1 eV, has peaks of 1.7 at 7.6 eV and 3.0 at 10.9 eV.", "The onsets share the error of HSE06's gap. In our tests on crystals other than halides to which it gave 4 to 6 eV, HSE06 missed 14 measured band gaps by 0.4 eV on average, nearly always too narrow, and 28 edges of absorption by as much, either way.", "The remaining notes are on the crystal's structure and ground state.", "The crystal's relaxation began in space group P2_1 with 26 atoms in the primitive cell, and ended within 0.03 Å of the higher symmetry of space group P2_1/c."]}, "run_times": {"this_property": ["HSE06 single point with band energies (26 atoms, 16 k-points, bands at 4 k-points): 28 s on 16 vCPUs (AMD EPYC).", "r²SCAN single point with independent-particle optics (26 atoms, 54 k-points, 182 bands, k·p interpolation between the k-points): 3.0 min on 4 vCPUs (AMD EPYC).", "r²SCAN single point with independent-particle optics (26 atoms, 54 k-points, 1 k-point for the optics, 52 empty bands): 15 s on 16 vCPUs (AMD EPYC).", "Together these used 23 vCPU-minutes."]}}